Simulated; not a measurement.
{"reaction": "GaMe2(OtBu) → GaMe2 + OtBu", "what": "Loss of OtBu from (tert-butoxo)dimethylgallium as a radical, in the gas", "ligands": {"Me": "methyl", "OtBu": "tert-butoxo"}, "about": "Each species is calculated as one uncharged molecule in vacuum, in its lowest form found, whatever its form in a real solid, liquid or vapour. Molecules are chosen to fill series, and some have never been made.", "series": ["Loss of OtBu from MMe2(OtBu) as a radical, in the gas", "Loss of X from GaMe2X as a radical, in the gas", "Loss of OtBu from Ga(OtBu)Z2 as a radical, in the gas"], "method": {"program": "The DFT code, in Gaussian basis sets, with all electrons and scalar relativity (X2C).", "structures": "Shapes, conformers and spins were searched with the learned potential OrbMol-v2. The lowest few of each spin were then relaxed in PBE0-D3(BJ), which also gave the harmonic vibrations. That used x2c-TZVPPall on C and H, and the energies' basis on other atoms.", "energies": "Single points on those structures, each with a search for lower electronic states, in x2c-TZVPPall (quadruple zeta from K on) with added diffuse functions, and with no counterpoise correction. Open shells are unrestricted, and so is a singlet where that lowers it. Each species has the spin that is lowest in ωB97M-V, which is the main method. ωB97M(2) is a double hybrid.", "CCSD(T)": "On restricted Hartree–Fock orbitals, in x2c-TZVPPall, plus MP2's change on going to x2c-QZVPPall with added diffuse functions. Hf to Hg instead have cc-pwCVTZ-PP and cc-pwCVQZ-PP, with core potentials. The valence is correlated, with any shells just under it, and the rest is frozen. It isn't extrapolated to a complete basis.", "thermal_terms": "An ideal gas at 1 bar, of rigid rotors with PBE0-D3(BJ)'s unscaled harmonic vibrations. The entropy of modes under about 100 cm⁻¹ is damped by Grimme's formula. Only one conformer counts, so entropies and free energies of floppy molecules are rough. All the methods share these terms, and the spin–orbit shift.", "charges_and_bond_orders": "Intrinsic charges and spin populations come from the DFT code's own form of intrinsic atomic orbitals, and bond orders are Wiberg–Mayer indices in similar orbitals.", "spin_orbit_coupling": "Only degenerate radicals' first-order lowering is counted, from their PBE0 orbitals, or for a free atom from the DFT code's built-in PBE atom."}, "check_against_measurements": "This reaction counts as unchecked, as the check had too few cases like it. On 36 measured main-group bond enthalpies (nearly all to H, halogens or alkyls, and none of them to Ga or In), ωB97M-V is off by a mean of 10 kJ/mol (3.1%), and passes the marks that were set beforehand.", "check_of_the_search": "Of 139 random reactions that were searched again, with 2.5 times the effort and other random starts, 0 of 263 species and 2 of 32 saddles came out over 4 kJ/mol lower. The largest fall in a barrier was 41 kJ/mol (13%). The reaction enthalpies moved by a mean of 0.1 kJ/mol (0.04%). That leaves out 1 whose repeat hadn't ended.", "products_less_reactants": {"enthalpy_at_298_K_kJ_per_mol": {"ωB97M-V": 399.4, "PBE0-D3(BJ)": 382.8, "r²SCAN-D4": 380.4, "ωB97M(2)": 410.3, "CCSD(T)": 415.7}, "agreement": "The 5 values agree on its sign. They span 35 kJ/mol, or 9% of ωB97M-V's.", "its_parts_kJ_per_mol": {"ωB97M-V electronic energy": 411.6, "spin–orbit shift": -0.8, "PBE0-D3(BJ) zero-point energy": -13.5, "heating to 298 K": 2.1}, "PBE0-D3(BJ)_entropy_at_298_K_J_per_mol_K": 180, "ωB97M-V_Gibbs_energy_at_1_bar_kJ_per_mol": {"298 K": 346, "500 K": 307, "700 K": 270}, "D3(BJ)_dispersion's_part_of_PBE0's_value_kJ_per_mol": 12.0}, "the_broken_bond_in_PBE0-D3(BJ)": {"ligand": "OtBu", "distances_Å": {"Ga–O": 1.79}, "bond_order": 0.87, "relaxed_force_constant_N_per_m": 338, "ligand's_intrinsic_charge_e": -0.42, "ligand's_Bader_charge_e": -0.66, "electronic_energy_to_part_the_unrelaxed_fragments_kJ_per_mol": 403, "their_relaxation_afterwards_kJ_per_mol": {"the rest": -4, "the ligand": -5}}, "ceilings_on_the_rate": {"method": "A rough ceiling, as no path was searched: the equilibrium constant, times the rate at which the two products would rejoin if every collision of hard spheres 5 Å across did so, and at most kT/h. A barrier to rejoining, a change of spin or the need to line up makes the real rate lower, perhaps by powers of ten. It's the forward rate alone, in the high-pressure limit, so a small molecule at a reactor's pressure can be far slower, and a surface far faster. The rates aren't checked against measurements, and an error of 10 kJ/mol changes one 8-fold at 300 °C. The methods share their entropies, whose error can be tenfold too, and isn't in the spread.", "200 °C": {"log10_of_the_rate_per_s": {"ωB97M-V": -24.7, "PBE0-D3(BJ)": -22.9, "r²SCAN-D4": -22.6, "ωB97M(2)": -25.9, "CCSD(T)": -26.5}, "spread_across_methods_in_powers_of_ten": 3.9, "in_ωB97M-V": {"set_by": "the products' parting", "ΔH_kJ_per_mol": 398, "log10_of_the_prefactor_of_exp(−ΔH/RT)_per_s": 19.2}}, "300 °C": {"log10_of_the_rate_per_s": {"ωB97M-V": -17.0, "PBE0-D3(BJ)": -15.5, "r²SCAN-D4": -15.3, "ωB97M(2)": -18.0, "CCSD(T)": -18.5}, "spread_across_methods_in_powers_of_ten": 3.2, "in_ωB97M-V": {"set_by": "the products' parting", "ΔH_kJ_per_mol": 397, "log10_of_the_prefactor_of_exp(−ΔH/RT)_per_s": 19.2}}, "400 °C": {"log10_of_the_rate_per_s": {"ωB97M-V": -11.6, "PBE0-D3(BJ)": -10.3, "r²SCAN-D4": -10.1, "ωB97M(2)": -12.5, "CCSD(T)": -12.9}, "spread_across_methods_in_powers_of_ten": 2.7, "in_ωB97M-V": {"set_by": "the products' parting", "ΔH_kJ_per_mol": 396, "log10_of_the_prefactor_of_exp(−ΔH/RT)_per_s": 19.1}}}, "species": [{"species": "GaMe2(OtBu)", "name": "(tert-butoxo)dimethylgallium", "formula": "C6H15GaO", "spin": "singlet", "starts_relaxed": {"by the learned potential": 32, "by DFT, until clearly higher": 1}, "in_PBE0-D3(BJ)": {"bonds_to_the_centre": [{"ligand": "Me", "count": 1, "distances_Å": {"Ga–C": 1.946}, "bond_order": 0.89, "relaxed_force_constant_N_per_m": 243, "ligand's_intrinsic_charge_e": -0.29}, {"ligand": "Me", "count": 1, "distances_Å": {"Ga–C": 1.956}, "bond_order": 0.86, "relaxed_force_constant_N_per_m": 231, "ligand's_intrinsic_charge_e": -0.3}, {"ligand": "OtBu", "count": 1, "distances_Å": {"Ga–O": 1.79}, "bond_order": 0.87, "relaxed_force_constant_N_per_m": 338, "ligand's_intrinsic_charge_e": -0.42}], "angles_degrees": {"C–Ga–C": [128], "C–Ga–O": [110, 122]}, "centre's_charge_e": {"intrinsic": 1.01, "Bader": 1.47}, "dipole_moment_D": 1.37, "highest_filled_level_eV": -7.32, "orbital_gap_eV": 6.92, "zero_point_energy_kJ_per_mol": 517.8, "entropy_at_298_K_J_per_mol_K": 465, "strongest_harmonic_infrared_bands_[cm⁻¹,km/mol]": [[778, 86], [1015, 144], [1225, 65], [1235, 112], [3131, 146]], "atoms_Å": "Ga 0.000 0.000 0.000; C -1.697 -0.902 0.306; H -1.539 -1.974 0.421; H -2.177 -0.518 1.208; H -2.384 -0.730 -0.525; C 0.299 1.891 -0.403; H 1.204 2.274 0.069; H -0.551 2.492 -0.078; H 0.407 2.019 -1.483; C 3.067 -0.286 -1.345; C 2.741 -0.961 -0.018; C 3.388 -2.339 0.030; C 3.244 -0.114 1.146; O 1.349 -1.172 0.105; H 2.671 -0.880 -2.172; H 4.145 -0.183 -1.482; H 2.627 0.713 -1.393; H 3.015 -2.955 -0.790; H 3.136 -2.836 0.969; H 4.475 -2.271 -0.050; H 2.986 -0.593 2.092; H 2.791 0.879 1.126; H 4.329 0.011 1.107"}}, {"species": "GaMe2", "name": "dimethylgallium", "formula": "C2H6Ga", "spin": "doublet", "⟨S²⟩_in_ωB97M-V": 0.752, "starts_relaxed": {"by the learned potential": 16, "by DFT, until clearly higher": 1}, "in_PBE0-D3(BJ)": {"bonds_to_the_centre": [{"ligand": "Me", "count": 2, "distances_Å": {"Ga–C": 1.987}, "bond_order": 0.91, "relaxed_force_constant_N_per_m": 194, "ligand's_intrinsic_charge_e": -0.29}], "angles_degrees": {"C–Ga–C": [119]}, "centre's_charge_e": {"intrinsic": 0.59, "Bader": 0.81}, "centre's_intrinsic_spin_population": 0.76, "dipole_moment_D": 0.6, "highest_filled_level_eV": -4.92, "orbital_gap_eV": 3.0, "zero_point_energy_kJ_per_mol": 183.1, "entropy_at_298_K_J_per_mol_K": 323, "strongest_harmonic_infrared_bands_[cm⁻¹,km/mol]": [[501, 15], [542, 47], [774, 46], [3034, 21], [3117, 23]], "atoms_Å": "Ga 0.000 0.000 0.000; C -1.288 1.513 0.033; H -2.284 1.221 0.361; H -0.901 2.288 0.702; H -1.352 1.936 -0.973; C 1.880 0.365 -0.533; H 2.501 -0.528 -0.547; H 2.306 1.087 0.170; H 1.880 0.819 -1.527"}}, {"species": "OtBu", "name": "tert-butoxyl radical", "formula": "C4H9O", "smiles": "CC(C)(C)[O]", "spin": "doublet", "⟨S²⟩_in_ωB97M-V": 0.754}], "run_times": ["search over shapes, conformers and spins, with the learned potential OrbMol-v2, 3 runs (9 to 23 atoms): 17 to 145 s each on 4 vCPUs (AMD EPYC, Intel Xeon).", "PBE0-D3(BJ) relaxations and vibrations, in the DFT code (23 atoms): 225 s on 8 vCPUs (AMD EPYC).", "single points in four functionals, with PBE0's charges and bond orders, in the DFT code (23 atoms): 158 s on 8 vCPUs (AMD EPYC).", "PBE0-D3(BJ) relaxations and vibrations, in the DFT code, 2 runs (9 to 14 atoms): 50 to 87 s each on 4 vCPUs (AMD EPYC).", "single points in four functionals, with PBE0's charges and bond orders, in the DFT code, 2 runs (9 to 14 atoms): 61 to 85 s each on 4 vCPUs (AMD EPYC).", "CCSD(T) in a triple-zeta basis, and MP2 in a quadruple-zeta one, in the DFT code (23 atoms): 389 s on 32 vCPUs (AMD EPYC).", "CCSD(T) in a triple-zeta basis, and MP2 in a quadruple-zeta one, in the DFT code (9 atoms): 42 s on 8 vCPUs (AMD EPYC).", "CCSD(T) in a triple-zeta basis, and MP2 in a quadruple-zeta one, in the DFT code (14 atoms): 158 s on 16 vCPUs (AMD EPYC).", "PBE0-D3(BJ) single points of the two unrelaxed fragments, in the DFT code (9 atoms): 12 s on 8 vCPUs (AMD EPYC)."]}